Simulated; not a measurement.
{"formula": "CuTe", "space_group": "Pmmn", "property": "sound speeds, the Debye temperature, and rough estimates of the thermal conductivity", "method": {"name": "Christoffel's equation for sound, starting from the crystal as relaxed in AM05", "program": "VASP 6.6.1", "run_in": "AM05", "by_quantity": ["Debye temperature, longitudinal speed of sound, transverse speed of sound: AM05, from the elastic constants"], "in_general": "The elastic constants, from strained cells in the ground state's own method, give the speeds and the Debye temperature. Cahill's model gives the conductivity of a glass, and Slack's formula a rough one for the crystal, with no scattering calculated and the anharmonicity guessed from Poisson's ratio. In our test on 51 measured crystals, with r²SCAN's elastic constants, Slack's was typically off by a factor of 2.6, either way. The ground state's own program gives the stresses. Our own scripts fit the elastic constants to them, and apply the published formulas.", "caveats": ["AM05 has no long-range dispersion forces, so any speed that rests on contacts between neutral layers, chains or molecules is unsure."]}, "notes": ["AM05 has no long-range dispersion forces, so any speed that rests on contacts between neutral layers, chains or molecules is unsure."], "caution": "Some of these results are doubtful; see the notes after them.", "structure": {"origin_choice": 2, "cell": {"a": 3.19, "b": 3.944, "c": 7.577}, "sites": [["Cu", "2a", 0.25, 0.25, 0.0336], ["Te", "2b", 0.25, 0.75, 0.2529]], "relaxed_in": "AM05", "starting_structure": "a measured one from the Crystallography Open Database"}, "values": {"longitudinal_sound_speed_of_a_polycrystal_in_km/s": 1.86, "shear_sound_speed_of_a_polycrystal_in_km/s": 1.12, "Debye_mean_of_the_sound_speeds_in_km/s": 0.89, "highest_sound_speed_in_any_direction_in_km/s": 3.49, "lowest_sound_speed_in_any_direction_in_km/s": 0.64, "acoustic_impedance_of_a_polycrystal_in_MRayl": 12.4, "Debye_temperature_from_the_elastic_constants_in_K": 92, "least_lattice_thermal_conductivity_at_300_K_by_Cahill's_model_in_W/(m_K)": 0.27, "lattice_thermal_conductivity_at_300_K_by_Slack's_formula_in_W/(m_K)": null}, "notes_on_the_results": {"notes": ["Sound, from the elastic constants by VASP's AM05: in a polycrystal 1.86 km/s lengthwise and 1.12 in shear, from a bulk modulus of 12.0 GPa, a shear modulus of 8.4 GPa and a density of 6.66 g/cm³. Its acoustic impedance is 12.4 MRayl.", "The three waves' speeds in km/s are 2.72, 1.87 and 0.64 along a; 3.49, 1.87 and 0.65 along b; 0.70, 0.65 and 0.64 along c. Over all directions they range from 0.64 to 3.49.", "Debye temperature: 92 K, from a mean speed of 0.89 km/s, which is over the single crystal's directions and weights the slowest waves most.", "Cahill's model gives 0.27 W/(m K) at 300 K for the conductivity that its lattice would have as a glass, which is roughly the least that it could have.", "In AM05 it is a metal, whose electrons carry and scatter heat, so Slack's estimate is left out.", "A strain moves atoms by up to 0.06 Å, so a constant may depend on the strain's size."]}, "run_times": {"this_calculation": ["The learned potential PET-OMat, finite-difference Hessian to precondition DFT's relaxation, 7 runs (4 atoms): 10 to 14 s each on 4 vCPUs (AMD EPYC), summing to 81 s.", "VASP, AM05 relaxation in a fixed cell for the elastic constants, 7 runs (4 atoms, 4,370 k-points): from 7.2 min (3 steps) to 33 min (4 steps) on 16 vCPUs, summing to 2.1 h.", "VASP, AM05 single point for the elastic constants (4 atoms, 4,370 k-points): 4.0 min on 16 vCPUs (AMD EPYC).", "Together these used 34 vCPU-hours."]}}